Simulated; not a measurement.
{"formula": "TlScW2O8", "space_group": "C2/c", "property": "relaxed structure and formation energy", "method": {"name": "r²SCAN", "program": "our DFT code", "known_error": "On oxides and halides in our tests, it missed measured formation enthalpies by 0.07 eV per atom and volumes by 1% on average. Its competing phases and elements may have used any of our builds. Put on one zero, their energies agreed within 0.13 meV per atom in nine of ten, but about one magnetic run in fifty ended in another state."}, "notes": ["A learned potential took the relaxation's first steps, and DFT finished it. No distortion of lower symmetry was looked for, except any that an order of spins or orbitals brings, so the crystal may be unstable against one.", "The values with spin–orbit coupling rest on a further run, with no atom moved. All the others leave it out. In our tests on six compounds, our DFT code and VASP differed by 0.01 eV per atom on average in the coupling's effect on the formation energy.", "The hull is built from a list of measured and predicted phases of these elements, in the same method. Most of those were relaxed by a learned potential and then loosely by DFT, which in a few left the potential's cell as it was.", "In our tests the cohesive energies of 22 transition metals missed by 0.4 eV per atom on average, and a compound carries its elements' errors in proportion.", "Without spin–orbit coupling, which lowers free atoms of Tl, Pb, Bi and Po, the cohesive energy is too high.", "A label such as O1 counts that element's sites, in the structure's order.", "The formation energy is relative to hcp Tl, hcp Sc (ferromagnetic in r²SCAN, unlike the real metal; the moments lower that metal by about 40 meV per Sc atom), bcc W and O₂ molecules.", "Our list of phases has no other structure of this formula, so none was compared.", "The gap in r²SCAN is typically 20 to 30% too narrow, by our tests."], "values": {"formation_energy_eV_per_atom": -2.515, "energy_above_hull_meV_per_atom": 0, "cohesive_energy_eV_per_atom": 6.25, "band_gap_eV": 2.85, "gap_is_direct": false, "least_direct_gap_eV": 2.95, "density_g_per_cm3": 8.16, "volume_Å3_per_atom": 12.63, "magnetic_order": "none", "formation_energy_with_spin_orbit_eV_per_atom": -2.49, "band_gap_with_spin_orbit_eV": 2.82, "least_direct_gap_with_spin_orbit_eV": 2.9, "dimensions_of_bonding": 3, "is_polar": false, "nearest_neighbours_Å": {"W–O": 1.8, "Sc–O": 2.12, "Tl–O": 2.73}, "neighbours": {"Tl": "10 O at 2.73 to 2.99 Å [2 more O at 3.49 Å]", "Sc": "6 O (2 at 2.12, 2 at 2.16 and 2 at 2.17 Å) [distorted ScO₆ trigonal prism]", "W": "6 O at 1.80 to 2.17 Å [WO₆ octahedron, uneven bonds, angles 74 to 103°]", "O1": "2 W at 2.03 and 2.07 Å, 1 Sc at 2.17 Å and 1 Tl at 2.94 Å", "O2 and O4": "1 W at 1.80 Å, 1 Sc at 2.12 to 2.16 Å (W–O–Sc 142 to 161°) and 1 Tl at 2.86 to 2.99 Å", "O3": "2 W at 1.81 and 2.17 Å (136° apart) and 2 Tl at 2.73 and 2.86 Å"}, "shortest_distances_of_other_pairs_Å": {"W–W": 3.27, "Sc–W": 3.58, "Tl–W": 3.66, "Tl–Sc": 3.7}, "lowest_mixture_of_other_formulas": [{"formula": "Tl2W2O7", "space_group": "P2_1/c", "share_of_atoms": 0.458, "formation_energy_eV_per_atom": -1.999, "structure_is_by_analogy": true}, {"formula": "Sc2W3O12", "space_group": "Pbcn", "share_of_atoms": 0.354, "formation_energy_eV_per_atom": -2.795, "structure_is_from": "the Materials Project"}, {"formula": "Sc2WO6", "space_group": "P321", "share_of_atoms": 0.188, "formation_energy_eV_per_atom": -3.208, "structure_is_by_analogy": true}], "energy_above_that_mixture_meV_per_atom": -8}, "structure": {"cell": {"a": 10.759, "b": 10.085, "c": 7.389, "beta": 130.86}, "sites": [["Tl", "4e", 0, 0.2035, 0.25], ["Sc", "4e", 0, 0.777, 0.25], ["W", "8f", 0.198, 0.4988, 0.7251], ["O", "8f", 0.0135, 0.3864, 0.9527], ["O", "8f", 0.137, 0.0982, 0.7062], ["O", "8f", 0.1887, 0.4272, 0.4393], ["O", "8f", 0.1989, 0.151, 0.1074]], "relaxed_in": "r²SCAN", "before_relaxation": {"source": "a guess, made by putting other elements into another crystal's structure, and relaxing or resizing it with learned potentials", "space_group": "C2/c", "cell": {"a": 10.694, "b": 10.052, "c": 7.419, "beta": 130.66}, "sites": [["Tl", "4e", 0, 0.2022, 0.25], ["Sc", "4e", 0, 0.7763, 0.25], ["W", "8f", 0.1979, 0.499, 0.7264], ["O", "8f", 0.0146, 0.3862, 0.954], ["O", "8f", 0.1344, 0.096, 0.7052], ["O", "8f", 0.1868, 0.4264, 0.4366], ["O", "8f", 0.2008, 0.1518, 0.1086]]}}, "notes_on_the_results": {"notes": ["Through its 10 O, Tl shares faces with 2 Sc, and edges with 2 Tl and 8 W. Through its 6 O, Sc shares faces with 2 Tl, and corners with 8 W. Through its 6 O, W shares edges with 4 Tl and 1 W, and corners with 4 Sc and 2 W (W–O–W 136°).", "The relaxed crystal is itself among the listed phases, one built by analogy with a form of TlYW₂O₈.", "No moments survive from a start with parallel spins.", "The band gap is indirect, from the zone-boundary point k = (0, 1, 0) to Γ. The least direct gap lies at a point near k = (0.01, 1, −0.14). Here k is in the reciprocal axes of the conventional cell."]}, "run_times": {"relaxation_and_ground_state": ["The learned potential PET-MAD, first guess at the structure, which DFT may not use (24 atoms): 15 s on 4 vCPUs (AMD EPYC).", "Our DFT code, r²SCAN single point, 2 runs (24 atoms, 3×3×3 k-mesh): 12 s and 27 s (spin-polarised) on 4 vCPUs (Intel Xeon).", "Our DFT code, r²SCAN relaxation, 2 runs (24 atoms): 13 s (3×3×3 k-mesh, 8 steps) and 25 s (5×5×5 k-mesh, 2 steps) on 16 vCPUs (Intel Xeon).", "Our DFT code, r²SCAN single point with band energies (24 atoms, 3×3×3 k-mesh, bands at 76 k-points): 16 s on 16 vCPUs (Intel Xeon).", "Our DFT code, r²SCAN single point with band energies, 3 runs (24 atoms, 3×3×3 k-mesh): from 19 s to 34 s (both of those: bands at 15 k-points) on 4 vCPUs (Intel Xeon), summing to 78 s.", "Our DFT code, r²SCAN+SOC single point with band energies (24 atoms, 3×3×3 k-mesh, bands at 13 k-points): 19 s on 16 vCPUs (Intel Xeon).", "Together these used 28 vCPU-minutes."]}}